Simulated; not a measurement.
{"fragment": "SiCH3", "formula": "SiCH3", "covered_by": "Si*, 20 in the cell, or 12.7 a nm²", "face": "IrSi(011)", "about": "Part of a network of reactions for the thermal atomic layer deposition of IrSi on itself. The slab was cut from the crystal at rev-vdW-DF2's lattice (a = 5.556, b = 3.295, c = 6.265 Å), and is 7.4 Å thick, with its lowest 50% of atoms held and Si outermost. In rev-vdW-DF2 it had the lowest surface energy, by only 1 to 3%, of 38 endings of 9 low-index faces that aren't polar, each in its smallest cell, at chemical potentials midway between those of the film's equilibria with its two neighbouring solids. In rev-vdW-DF2's tests of this slab with Cl, CO and an adatom, a finer k-mesh than the energies' moved an energy of adsorption by up to 0.03 eV (1.6%), and more held layers by 0.07 eV (4.1%), where the percentages are of those energies' mean size.", "method": "Plane-wave PAW DFT in our DFT code. rev-vdW-DF2 made the structures and vibrations, from starts that learned potentials proposed, and r²SCAN+rVV10, optB88-vdW and RPBE are single points on those structures. optB88-vdW is close kin to rev-vdW-DF2, so their agreement shows little. RPBE has no dispersion, so it binds large fragments too weakly, to the slab and to each other. A star marks what is adsorbed. Energies are electronic, with no zero-point energy unless they say so. PET-MAD ran with D3 dispersion. The slab is Ir48Si48, with its lowest 48 atoms held, in a cell of 1.57 nm² by 27.5 Å, with a dipole correction. Its k-mesh is 2×2 shifted for structures and 2×2 shifted for energies, which are extrapolated from a Gaussian smearing of 0.2 eV. Each energy had a search for lower electronic states. rev-vdW-DF2's also tested for a magnet, and the other methods have spin only where it found one. In a bond or a structure the slab's atoms are marked (s) and the layer's (l), and z is from the slab's highest atom under the layer alone. Atoms count as bonded within 1.22 times the sum of their covalent radii plus 0.1 Å, and hollows of different stacking aren't told apart. Wavenumbers are with the slab held still, so by the reduced mass the stretch of a bond to one of its atoms is too low, by up to about half where that atom is much the lighter. The layer is held still too, so the stretch of a heavy atom's bond to one of its light atoms can be several times too low. The layer serves as the surface. Its atoms stay near their places in the lowest arrangement found in which all touch the slab, and none of the slab's moves by over about 1.8 Å. Each energy is taken against that layer alone. Whatever the equation names is added to the whole layer. Whether such a layer would form, or last at a process's temperature, isn't tested here.", "the_layer_alone_in_rev-vdW-DF2": {"copies_by_their_bonds": {"Si to 1 Ir and 1 Si": 9, "Si to 2 Ir and 1 Si": 8, "Si to 1 Si": 3}, "contacts_of_bonding_length_between_copies": {"Si–Si": 27}}, "known_errors": ["Against 9 binding energies of H, O and small molecules on Ru, Rh and Ir, derived from measurements, the mean absolute error was 0.33 eV (29% of the mean size) in rev-vdW-DF2, 0.49 (43%) in r²SCAN+rVV10, 0.33 (29%) in optB88-vdW and 0.29 (25%) in RPBE. In rev-vdW-DF2, all of them were too strong. RPBE's error is mostly that of NH₃ and two alkanes, which it binds too weakly or not at all. In rev-vdW-DF2, 7 differences between them of over 0.2 eV (0.61 on average) were 25% off, and 100% had the right sign. So rev-vdW-DF2 missed our pass mark (0.2 eV and 25%, with differences under 50% off and 85% right in sign). Trends between faces are barely tested. No measured case had a halogen, a precursor or a large ligand, or was on Mo or a compound.", "That check is of clean faces. Among spectators only two values were checked, water's binding among O on Ru and CO's barrier to burning among O on Rh (with 0.44 of a layer, against the measured 0.5), and the mean absolute error was 0.18 eV (20% of the mean size) in rev-vdW-DF2, 0.33 (37%) in r²SCAN+rVV10, 0.18 (21%) in optB88-vdW and 0.27 (30%) in RPBE. These are too few for a pass.", "A lower arrangement may exist. A fragment that is no step's reactant has seldom had such a start.", "Of 161 random states and tops on covered faces, a search twice as long from another seed found one lower by over 0.1 eV for 29 (18%), by 1.12 eV at most, and only a higher one for 25. It found one for 1 of the 2 that had none.", "In 14 random cases with no spin in the narrower cells, VASP's r²SCAN+rVV10 gave the saddles' heights over their two ends within 0.008 eV of this program's on average (1.0% of their mean size), and 0.04 eV at worst."], "search": "The learned potential PET-MAD relaxed 40 starts, and then 16 changes to the lowest. Another learned potential relaxed the lowest again, with more starts. DFT relaxed 5 of the proposed structures.", "reaction": "CH4(g) + SiH4(g) → SiCH3* + 2.5 H2(g)", "its_energy_eV": {"covered": {"rev-vdW-DF2": -0.37, "r²SCAN+rVV10": -0.59, "optB88-vdW": -0.2, "RPBE": 0.2, "range": "0.79 eV, 232% of their mean size (0.39 eV without RPBE)", "signs": "differ, but only by RPBE's"}, "clean": {"rev-vdW-DF2": -0.89, "r²SCAN+rVV10": -0.95, "optB88-vdW": -0.75, "RPBE": -0.44}}, "rise_from_the_clean_face_eV": {"rev-vdW-DF2": 0.52, "r²SCAN+rVV10": 0.36, "optB88-vdW": 0.55, "RPBE": 0.64, "range": "0.28 eV, 54% of their mean size (0.19 eV without RPBE)", "signs": "agree"}, "in_rev-vdW-DF2": {"bonded": "Si to 3 Si", "bonded_on_the_clean_face": "Si to 3 Ir and 2 Si", "bonds_to_the_slab_Å": {"Si5–Si(l)": [2.33, 2.38], "Si5–Si(s)": [2.42]}, "own_bonds_Å": {"C1–H2": 1.1, "C1–H3": 1.1, "C1–H4": 1.1, "C1–Si5": 1.88}, "bader_charge_e": 0.12, "bader_charges_e": {"C1": -0.73, "H2": 0.03, "H3": 0.03, "H4": 0.03, "Si5": 0.76}, "work_function_eV": {"the_layer_alone": 4.72, "with_it": 4.4}, "wavenumbers_cm-1": "96 127 140 233 244 319 689 745 760 1221 1392 1394 2927 3011 3014", "structure_Å": "C1 0.00 0.00 3.92; H2 0.11 -0.75 4.72; H3 -0.94 0.55 4.09; H4 0.84 0.71 3.98; Si5 -0.04 -0.87 2.25; Si(s) 0.09 -0.15 -0.05; Si(l) 1.80 -1.85 1.21; Si(l) -1.84 -2.32 1.68"}, "doubts": ["Some of these results are doubtful; see the notes after them."], "notes_on_the_results": {"doubts": ["SiCH3* moves distant atoms of the slab or the layer by up to 0.62 Å, so its energy may include a change of the face itself."]}, "run_times": ["a search for a fragment's layers with the learned potential PET-MAD (132 atoms): 5,184 s on 16 vCPUs (AMD EPYC).", "anneals by molecular dynamics, and relaxations with a learned potential, and not DFT (116 atoms): 118 s on one shared H100.", "relaxations with a learned potential, and not DFT, 2 runs (116 to 121 atoms): 1 to 24 s each on one shared H100.", "rev-vdW-DF2 relaxation of a slab in our DFT code, 10 runs (116 to 121 atoms): 138 to 451 s each on 16 vCPUs (AMD EPYC, Intel Xeon).", "rev-vdW-DF2 single point on a slab in our DFT code, with a search for lower electronic states, 4 runs (116 to 121 atoms): 52 to 1,088 s each on 16 vCPUs (AMD EPYC, Intel Xeon).", "a search for a fragment's poses with the learned potential PET-MAD (121 atoms): 295 s on 16 vCPUs (AMD EPYC).", "r²SCAN+rVV10 single point on a slab in our DFT code, with a search for lower electronic states, 2 runs (116 to 121 atoms): 195 to 245 s each on 16 vCPUs (AMD EPYC).", "optB88-vdW single point on a slab in our DFT code, with a search for lower electronic states, 2 runs (116 to 121 atoms): 74 to 85 s each on 16 vCPUs (Intel Xeon).", "RPBE single point on a slab in our DFT code, with a search for lower electronic states, 2 runs (116 to 121 atoms): 64 to 86 s each on 16 vCPUs (AMD EPYC, Intel Xeon).", "rev-vdW-DF2 force constants of an adsorbate by finite differences in our DFT code (121 atoms): 1,448 s on 16 vCPUs (Intel Xeon)."]}